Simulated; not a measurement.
{"formula": "AgCrTiSe4", "space_group": "Ima2", "property": "relaxed structure and formation energy", "method": {"name": "r²SCAN", "program": "dft", "known_error": "On compounds other than oxides and halides in our tests, it missed measured formation enthalpies by 0.06 eV per atom and volumes by 1.6% on average. Its competing phases and elements may have used any of our builds. Put on one zero, their energies agreed within 0.13 meV per atom in nine of ten, but about one magnetic run in fifty ended in another state."}, "notes": ["A learned potential took the relaxation's first steps, and DFT finished it. No distortion of lower symmetry was looked for, except any that an order of spins or orbitals brings, so the crystal may be unstable against one.", "The hull is built from a list of measured and predicted phases of these elements, in the same method. Most of those were relaxed by a learned potential and then loosely by DFT, which in a few left the potential's cell as it was.", "In our tests the cohesive energies of 22 transition metals missed by 0.4 eV per atom on average, and a compound carries its elements' errors in proportion.", "A label such as Se1 counts that element's sites, in the structure's order.", "Our list of phases has no other structure of this formula, so none was compared.", "Its gap is called direct or indirect in the zone of the magnetic cell, which is twice as large as the crystal's primitive cell and folds its bands.", "r²SCAN can choose the wrong magnetic order, or give one to a crystal that really has none."], "caution": "Some of these results are doubtful; see the notes after them.", "structure": {"cell": {"a": 7.717, "b": 10.744, "c": 7.555}, "sites": [["Ag", "4b", 0.25, 0.1236, 0], ["Cr", "4a", 0, 0, 0.4944], ["Ti", "4b", 0.25, 0.746, 0.2248], ["Se", "4b", 0.25, 0.5104, 0.2183], ["Se", "4b", 0.25, 0.5143, 0.7736], ["Se", "8c", 0.0214, 0.7386, 0.9888]], "relaxed_in": "r²SCAN", "before_relaxation": {"source": "a calculated one, made by putting other elements into a structure from the Materials Project or the Crystallography Open Database and relaxing it with the learned potential PET-OMat", "space_group": "Ima2", "cell": {"a": 7.742, "b": 10.745, "c": 7.618}, "sites": [["Ag", "4b", 0.25, 0.1222, 0], ["Cr", "4a", 0, 0, 0.4889], ["Ti", "4b", 0.25, 0.7405, 0.2111], ["Se", "4b", 0.25, 0.5064, 0.2117], ["Se", "4b", 0.25, 0.5162, 0.7712], ["Se", "8c", 0.0212, 0.7386, 0.9778]]}}, "values": {"formation_energy_eV_per_atom": -0.876, "energy_above_hull_meV_per_atom": 12, "cohesive_energy_eV_per_atom": 3.9, "band_gap_eV": 0.22, "gap_is_direct": true, "least_direct_gap_eV": 0.22, "density_g_per_cm3": 5.55, "volume_Å3_per_atom": 22.37, "magnetic_order": "antiferromagnetic", "kind_of_order_is_decided_in_this_method": true, "net_moment_μB_per_formula_unit": 0.0, "dimensions_of_bonding": 3, "is_polar": true, "nearest_neighbours_Å": {"Ti–Se": 2.51, "Ag–Se": 2.54, "Cr–Se": 2.55}, "neighbours": {"Ag": "4 Se (1 at 2.54 and 3 at 2.57 Å) [AgSe₄ tetrahedron]", "Cr": "6 Se (2 at 2.55 and 4 at 2.57 Å) [CrSe₆ octahedron, angles 82 to 98°]", "Ti": "6 Se at 2.51 to 2.67 Å [TiSe₆ octahedron, angles 80 to 98°]", "Se1": "1 Ti at 2.53 Å, 2 Cr at 2.57 Å and 1 Ag at 2.57 Å", "Se2": "1 Ag at 2.54 Å, 2 Cr at 2.55 Å and 1 Ti at 2.60 Å", "Se3": "2 Ti at 2.51 and 2.67 Å, 1 Ag at 2.57 Å and 1 Cr at 2.57 Å"}, "shortest_distances_of_other_pairs_Å": {"Cr–Ti": 3.71, "Ti–Ti": 3.78, "Cr–Cr": 3.86}, "lowest_mixture_of_other_formulas": [{"formula": "AgCrSe2", "space_group": "R3m", "share_of_atoms": 0.571, "formation_energy_eV_per_atom": -0.58, "structure_is_from": "the Materials Project"}, {"formula": "TiSe2", "space_group": "P-3m1", "share_of_atoms": 0.429, "formation_energy_eV_per_atom": -1.297, "structure_is_from": "the Materials Project"}], "energy_above_that_mixture_meV_per_atom": 12}, "notes_on_the_results": {"notes": ["Through its 4 Se, Ag shares corners with 6 Cr and 6 Ti. Through its 6 Se, Cr shares edges with 2 Cr and 4 Ti, and corners with 6 Ag. Through its 6 Se, Ti shares edges with 4 Cr and 2 Ti, and corners with 6 Ag.", "The formation energy is relative to fcc Ag, antiferromagnetic bcc Cr, ω-Ti (lower in r²SCAN than its usual form) and trigonal Se.", "Calculated moments can open a gap as narrow as this crystal's in one that is really a metal, as r²SCAN's do in TaSe₂, though a real gap may also be wider."]}, "run_times": {"relaxation_and_ground_state": ["r²SCAN single point, 4 runs (14 atoms): from 22 s (4×4×4 k-mesh, light settings) to 39 s (72 k-points, spin-polarised, light settings) on 4 vCPUs (AMD EPYC), summing to 2.1 min.", "r²SCAN single point, 9 runs (spin-polarised): from 15 s (14 atoms, 4×4×4 k-mesh, light settings) to 64 s (28 atoms, 64 k-points) on 16 vCPUs (AMD EPYC), summing to 5.0 min.", "r²SCAN relaxation (14 atoms, 4×4×4 k-mesh, spin-polarised, 6 steps): 35 s on 16 vCPUs (AMD EPYC).", "r²SCAN single point with band energies, 4 runs (28 atoms, 64 k-points, spin-polarised): from 67 s (bands at 7 k-points) to 2.7 min (bands at 72 k-points) on 16 vCPUs (AMD EPYC), summing to 6.3 min.", "Together these used 3.3 vCPU-hours."]}}